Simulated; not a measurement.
{"formula": "UPtSn", "space_group": "P-62m", "property": "electric field gradients and quadrupole couplings", "method": {"name": "r²SCAN", "program": "dft", "known_error": "These runs use the DFT code's usual PAW data, as the ground state did."}, "notes": ["The gradients are for atoms at rest. Vzz is the tensor's principal value of largest size. A site's number counts its element's sites in the structure's order.", "Spin–orbit coupling is left out, which can move the gradients at and beside U, Pt and Sn. In our tests it moved some heavy elements' by next to nothing, and Bi's in Bi₂Se₃ by over half.", "The remaining notes are on the crystal's structure and ground state.", "A partly filled 5f shell has several states in r²SCAN, and a calculation can end in one that is up to 0.1 eV per atom above the lowest, with another gap and another ranking of the magnetic orders. In our tests, r²SCAN's volumes for metals with moments on uranium ran from 4% too small to 7% too large.", "DFT can miss strong correlation in the 5f bands of uranium, so the real states at the Fermi level may be quite different.", "r²SCAN can give a metal moments that are too large, or that the real one lacks, and can choose the wrong order."], "caution": "Some of these results are doubtful; see the notes after them.", "structure": {"cell": {"a": 7.549, "c": 4.129}, "sites": [["U", "3f", 0.4081, 0, 0], ["Pt", "1a", 0, 0, 0], ["Pt", "2d", "1/3", "2/3", 0.5], ["Sn", "3g", 0.7468, 0, 0.5]], "relaxed_in": "r²SCAN", "starting_structure": "a calculated one from the Materials Project"}, "values": {"sites": {"U": {"Vzz_1e21_V_per_m2": null}, "Pt1": {"Vzz_1e21_V_per_m2": 4.76, "asymmetry": 0.23, "Vzz_axis": "along c"}, "Pt2": {"Vzz_1e21_V_per_m2": 18.7, "asymmetry": 0.1, "Vzz_axis": "along c"}, "Sn": {"Vzz_1e21_V_per_m2": 8.84, "asymmetry": 0.06}}}, "ground_state": {"method": "r²SCAN", "program": "dft", "energy_above_hull_meV_per_atom": 16, "magnetic_order": "antiferromagnetic"}, "notes_on_the_results": {"notes": ["In 10²¹ V/m², Vzz comes out as +9.04 (asymmetry 0.41) at U. That isn't given as a value, since the f shell may be partly filled, and this calculation can't be relied on for which of its orbitals are filled.", "By Löwdin's projections in the DFT code, Pt1's d orbitals hold 8.91 electrons, and dxy + dx²−y² − (dxz + dyz)/2 − dz² is +0.04, with z along the axis of Vzz; Pt2's d orbitals hold 8.89 electrons, and dxy + dx²−y² − (dxz + dyz)/2 − dz² is +0.02, with z along the axis of Vzz. These counts move charge from anions to cations, so they compare only between sites with like neighbours, and to about 0.03 electron. A positive imbalance makes Vzz more positive, but uneven p orbitals, which aren't counted, often outweigh it.", "The gradient at Pt1 and Pt2 is what is left of large parts that cancel.", "At Sn, a coarser mesh of k-points may change the gradient by up to a quarter, or by 0.04 × 10²¹ V/m² where it is small.", "We haven't compared a gradient at Pt1 and Pt2 with measurement, so the known error doesn't cover it.", "The gradients are those of the magnetic state, whose order, uneven filling of the orbitals or slight distortion can give a site a gradient or an asymmetry that the structure's symmetry forbids. Where it makes a site's atoms differ, the largest is given. Vzz runs from +7.94 to +9.04 at U and from +7.73 to +8.84 at Sn.", "The remaining notes are on the crystal's structure and ground state.", "The crystal lies 16 meV per atom above another structure of this formula, a measured one (COD 1522661) in space group F-43m.", "The ground state's moments on uranium are the spins alone, without the orbital moments that spin–orbit coupling brings. The real moments on uranium, and their order, may be quite different, and in many such metals they vanish.", "In its magnetic order, a distortion shifts atoms by up to 0.04 Å, which is averaged out in the structure that is given.", "Spin–orbit coupling takes the ground state's density of states at the Fermi level from 0.52 to 0.70 per eV per atom. So large a change may come from a sharp peak, and is then unreliable."]}, "run_times": {"this_property": ["r²SCAN single point with electric field gradients (18 atoms, 504 k-points, spin-polarised): 8.1 min on 16 vCPUs (Intel Xeon).", "r²SCAN single point with electric field gradients on a coarser k-mesh as a check (18 atoms, 240 k-points, spin-polarised): 7.6 min on 16 vCPUs (Intel Xeon).", "r²SCAN single point (18 atoms, 294 k-points, spin-polarised): 3.5 min on 16 vCPUs (AMD EPYC).", "Together these used 5.1 vCPU-hours."]}}